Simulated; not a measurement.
{"formula": "BiInSe3", "space_group": "R3m", "property": "Seebeck coefficient against doping and temperature", "of": {"carriers": "electrons"}, "method": {"name": "Boltzmann equation at a constant relaxation time, on r²SCAN's bands with spin–orbit coupling and without rVV10", "program": "The DFT code and BoltzTraP2 26.3.1", "known_error": "In our tests on 18 doped crystals with gaps under 1 eV in r²SCAN, it missed 76 measured coefficients by 24 μV/K in the median, and nine in ten by under 100. Our checks add no k-points between the lines that a note describes, so a value can occasionally be off by several times what they show, above all where many bands cross near an edge, as in a supercell."}, "notes": ["The undoped values hang on the gap, and the coefficient above all on the assumption that electrons and holes have the same relaxation time. At 300 K they hold only for a perfect crystal, since a real one's defects can outnumber so few carriers.", "Each mass is that of one parabolic band with as many electrons and the same conductivity or Seebeck coefficient. Those are of the electrons alone, and count the undoped crystal's own among them.", "The values without an axis are for grains of all orientations side by side.", "While one sign of carrier conducts, the coefficient depends on how the relaxation time changes with energy, and not on its length. The second set of values has scattering in proportion to the density of states, which in doped crystals missed measurements by more, nearly always falling short, and sometimes had the wrong sign.", "Doping only moves the Fermi level in the static crystal's bands, which is crude at 10²¹ per cm³. Phonon drag and polarons are left out, and whether the crystal can be so doped or so heated isn't calculated.", "The remaining notes are on the crystal's structure and ground state.", "The ground state's two gaps alone don't show whether spin–orbit coupling has inverted the bands.", "Without spin–orbit coupling, the gap in r²SCAN+rVV10 of a compound of Pb, Bi or Po can be far wider than the real one, as it is in PbTe and Bi₂Te₃.", "With spin–orbit coupling a gap in r²SCAN+rVV10 is usually too narrow, unless the bands are inverted, so it needn't be nearer the real one than the gap without."], "caution": "Some of these results are doubtful; see the notes after them.", "structure": {"cell": {"a": 4.046, "c": 28.743}, "sites": [["Bi", "3a", 0, 0, 0], ["In", "3a", 0, 0, 0.2021], ["Se", "3a", 0, 0, 0.3886], ["Se", "3a", 0, 0, 0.5968], ["Se", "3a", 0, 0, 0.8232]], "relaxed_in": "r²SCAN+rVV10", "starting_structure": "a calculated one from the Materials Project"}, "values": {"net_doping_per_cm3": [1e+18, 1e+19, 1e+20, 1e+21], "seebeck_coefficient_microvolt_per_K": {"300 K": [-346, -158, -61, -40], "600 K": [-427, -261, -137, -79], "900 K": [-150, -332, -206, -108]}, "seebeck_coefficient_with_scattering_by_density_of_states_microvolt_per_K": {"300 K": [-318, -123, 11, -10], "600 K": [-370, -185, -21, -15], "900 K": [-215, -228, -66, -16]}, "seebeck_coefficient_by_axis_microvolt_per_K": {"a": {"300 K": [-356, -169, -65, -38], "600 K": [-444, -272, -139, -73], "900 K": [-208, -343, -205, -102]}, "c": {"300 K": [-320, -128, -28, -52], "600 K": [-365, -214, -124, -103], "900 K": [33, -283, -216, -136]}}, "conductivity_over_relaxation_time_1e18_per_ohm_m_s": {"300 K": [0.077, 0.77, 6.3, 44], "600 K": [0.074, 0.7, 5.8, 43], "900 K": [0.21, 0.64, 5.3, 40]}, "conductivity_over_relaxation_time_by_axis_1e18_per_ohm_m_s": {"a": {"300 K": [0.082, 0.85, 8.3, 54], "600 K": [0.087, 0.84, 7.6, 52], "900 K": [0.24, 0.78, 6.8, 49]}, "c": {"300 K": [0.067, 0.6, 2.2, 24], "600 K": [0.049, 0.43, 2.3, 24], "900 K": [0.15, 0.34, 2.4, 23]}}, "undoped_seebeck_coefficient_microvolt_per_K": {"300 K": null, "600 K": null, "900 K": -41}, "undoped_seebeck_coefficient_with_scattering_by_density_of_states_microvolt_per_K": {"300 K": -385, "600 K": -229, "900 K": -162}, "undoped_seebeck_coefficient_by_axis_microvolt_per_K": {"a": {"300 K": null, "600 K": -121, "900 K": -106}, "c": {"300 K": 185, "600 K": 165, "900 K": 144}}, "undoped_conductivity_over_relaxation_time_1e18_per_ohm_m_s": {"300 K": 5.3e-05, "600 K": 0.02, "900 K": 0.2}, "undoped_conductivity_over_relaxation_time_by_axis_1e18_per_ohm_m_s": {"a": {"300 K": 5.1e-05, "600 K": 0.021, "900 K": 0.22}, "c": {"300 K": 5.6e-05, "600 K": 0.018, "900 K": 0.16}}, "undoped_carriers_of_each_sign_per_cm3": {"300 K": 350000000000000.0, "600 K": 1.5e+17, "900 K": 1.8e+18}, "fermi_level_above_the_conduction_band_bottom_eV": {"300 K": [-0.05, 0.03, 0.2, 0.46], "600 K": [-0.14, -0.01, 0.17, 0.45], "900 K": [-0.21, -0.09, 0.12, 0.42]}, "conductivity_mass_in_electron_masses": {"300 K": [0.36, 0.37, 0.45, 0.64], "600 K": [0.39, 0.4, 0.48, 0.66], "900 K": [0.46, 0.47, 0.53, 0.7]}, "seebeck_mass_in_electron_masses": {"300 K": [0.32, 0.31, 0.45, 1.4], "600 K": [0.36, 0.37, 0.58, 1.4], "900 K": [0.52, 0.54, 0.73, 1.3]}, "highest_power_factor_over_relaxation_time_1e10_W_per_m_K2_s": {"300 K": 7.2, "600 K": 27, "900 K": 47}, "doping_at_that_power_factor_per_cm3": {"300 K": 1e+21, "600 K": 1e+21, "900 K": 1e+21}, "seebeck_coefficient_at_that_power_factor_microvolt_per_K": {"300 K": -40, "600 K": -79, "900 K": -110}, "with_a_coefficient_of_at_least_100_microvolt_per_K": {"highest_power_factor_over_relaxation_time_1e10_W_per_m_K2_s": {"300 K": 2.0, "600 K": 24}, "doping_at_that_power_factor_per_cm3": {"300 K": 1e+19, "600 K": 5e+20}, "seebeck_coefficient_at_that_power_factor_microvolt_per_K": {"300 K": -134, "600 K": -100}}, "gap_of_these_bands_eV": 0.53}, "ground_state": {"method": "r²SCAN+rVV10", "program": "dft", "energy_above_hull_meV_per_atom": 4, "magnetic_order": "none"}, "notes_on_the_results": {"notes": ["The undoped crystal's own electrons and holes change the coefficient by 10 μV/K or more up to 10¹⁸ per cm³ at 600 K and up to 10¹⁹ at 900 K, and the second set's often at heavier doping and lower temperature too. Those values hang on the gap, and on giving electrons and holes the same relaxation time. r²SCAN usually makes a gap too narrow. HSE06 gives these bands a gap of 0.64 eV.", "The bands have a gap of 0.53 eV, against a gap of 1.05 eV without spin–orbit coupling.", "Within 0.3 eV of their bottom, the conduction bands have minima at a point near k = (0.01, 0.02, 1.49) (one valley, with one spin) and at a point near k = (0, 0.45, 0.52) (6 valleys, with one spin, 0.25 eV higher). Here k is in the reciprocal axes of the conventional cell. Valleys with a barrier of under 15 meV between them count as one. Where the coupling parts the spins, a valley that is named for a point may lie beside it. Where two bands cross, the interpolation can make the crossing look like a valley.", "The sums count the calculated bands' states within 1.2 eV of the band edges, with BoltzTraP2's limit on the Fermi function's argument (fd._FD_XMAX) set to 60. For the second set, our script finds the mean squared velocity at each energy in bins of 0.005 meV, on up to eight randomly shifted k-meshes.", "BoltzTraP2 interpolated the bands from 1,362 k-points that symmetry leaves distinct, and misses further points near the edges by about 1 meV. The crystal's lattice planes lie up to 9.6 Å apart, so each k-point near a band edge was put on a line of 16 across the zone, at right angles to those planes. As a check, the sums were repeated with lines of half as many, and with a Fourier series that is smoother from one line to the next, each time with other random shifts. That changes the given tables of Seebeck coefficients and conductivities by 5% or less, with a coefficient's size taken as at least 86 μV/K and at most 500. Any that it changes by over 5%, or doesn't give, is null, as is an axis's coefficient wherever its conductivity is. So is any mass or power factor that rests on one, or itself changes by over 10%, or whose best doping isn't settled.", "The highest power factor is sought among the dopings of 10¹⁷ to 10²¹ per cm³ that give the coefficient the carriers' own sign, and leave the Fermi level within 0.5 eV of the gap. At 300 and 600 K it is still rising at one of those limits. At 300 and 600 K its coefficient is under 100 μV/K in size, so the carriers' own conduction of heat would leave a poor thermoelectric."]}, "run_times": {"this_property": ["r²SCAN single point, 2 runs (5 atoms): 8 s (100 k-points) and 16 s (392 k-points) on 4 vCPUs (AMD EPYC).", "r²SCAN single point with band energies, 2 runs (5 atoms, 100 k-points): 12 s (bands at 59 k-points) and 13 s (bands at 33 k-points) on 4 vCPUs (AMD EPYC).", "r²SCAN+SOC single point with band energies, 3 runs (5 atoms, 100 k-points): from 10 s (bands at 48 k-points) to 26 s (bands at 155 k-points) on 16 vCPUs (AMD EPYC), summing to 50 s.", "r²SCAN+SOC single point with band energies, 6 runs (5 atoms, 100 k-points): from 15 s (bands at 3 k-points) to 3.6 min (bands at 227 k-points) on 4 vCPUs, summing to 13 min.", "BoltzTraP2, band interpolation and Boltzmann transport, 3 runs (5 atoms, 10 bands): from 48 s to 95 s (both of those: 1,362 irreducible k-points) on 4 vCPUs (AMD EPYC), summing to 3.3 min.", "BoltzTraP2, band interpolation and search for valleys (5 atoms, 10 bands, 234 irreducible k-points): 14 s on 4 vCPUs (AMD EPYC).", "Together these used 81 vCPU-minutes."]}}